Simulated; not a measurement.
{"formula": "VNi2Pt5", "space_group": "Pbam", "property": "relaxed structure and formation energy", "method": {"name": "r²SCAN", "program": "our DFT code", "known_error": "On magnetic metals in our tests, it missed measured formation enthalpies by 0.08 eV per atom and volumes by 2% on average. Its competing phases and elements may have used any of our builds. Put on one zero, their energies agreed within 0.13 meV per atom in nine of ten, but about one magnetic run in fifty ended in another state."}, "notes": ["A learned potential took the relaxation's first steps, and DFT finished it. No distortion of lower symmetry was looked for, except any that an order of spins or orbitals brings, so the crystal may be unstable against one.", "The values with spin–orbit coupling rest on a further run, with no atom moved and the spins started along c. All the others leave it out. In our tests on six compounds, our DFT code and VASP differed by 0.01 eV per atom on average in the coupling's effect on the formation energy.", "The hull is built from a list of measured and predicted phases of these elements, in the same method. Most of those were relaxed by a learned potential and then loosely by DFT, which in a few left the potential's cell as it was.", "In our tests the cohesive energies of 22 transition metals missed by 0.4 eV per atom on average, and a compound carries its elements' errors in proportion.", "The states at the Fermi level are averaged over about 0.1 eV.", "A label such as Pt1 counts that element's sites, in the structure's order.", "The formation energy is relative to bcc V, ferromagnetic fcc Ni and fcc Pt.", "Our list of phases has no other structure of this formula, so none was compared.", "r²SCAN can give a metal moments that are too large, or that the real one lacks, and can choose the wrong order."], "caution": "Some of these results are doubtful; see the notes after them.", "values": {"formation_energy_eV_per_atom": -0.291, "energy_above_hull_meV_per_atom": 41, "cohesive_energy_eV_per_atom": 5.59, "band_gap_eV": 0.0, "states_at_fermi_level_per_eV_per_atom": 0.97, "unenhanced_sommerfeld_coefficient_mJ_per_K2_per_mol_of_atoms": 2.3, "density_g_per_cm3": 17.04, "volume_Å3_per_atom": 13.93, "magnetic_order": "ferrimagnetic", "kind_of_order_is_decided_in_this_method": false, "net_moment_μB_per_formula_unit": 0.81, "formation_energy_with_spin_orbit_eV_per_atom": -0.281, "band_gap_with_spin_orbit_eV": 0.0, "states_at_fermi_level_with_spin_orbit_per_eV_per_atom": 1.02, "dimensions_of_bonding": 3, "is_polar": false, "nearest_neighbours_Å": {"V–Pt": 2.59, "Ni–Pt": 2.61}, "neighbours": {"V": "8 Pt (2 at 2.59, 4 at 2.63 and 2 at 2.69 Å) and 4 Ni at 2.73 Å [cuboctahedron]", "Ni": "10 Pt at 2.61 to 2.79 Å and 2 V at 2.73 Å [cuboctahedron]", "Pt1": "4 Ni at 2.68 Å, 2 V at 2.69 Å and 6 Pt (4 at 2.70 and 2 at 2.81 Å) [cuboctahedron]", "Pt2": "1 V at 2.59 Å, 4 Ni (2 at 2.63 and 2 at 2.79 Å) and 7 Pt at 2.70 to 2.81 Å [cuboctahedron]", "Pt3": "4 Ni at 2.61 to 2.79 Å, 2 V at 2.63 Å and 6 Pt (2 at 2.70, 2 at 2.71 and 2 at 2.79 Å) [cuboctahedron]"}, "shortest_distances_of_other_pairs_Å": {"Ni–Ni": 3.73, "V–V": 3.84}, "lowest_mixture_of_other_formulas": [{"formula": "VNiPt4", "space_group": "Cmmm", "share_of_atoms": 0.75, "formation_energy_eV_per_atom": -0.4, "structure_is_by_analogy": true}, {"formula": "NiPt", "space_group": "P4/mmm", "share_of_atoms": 0.25, "formation_energy_eV_per_atom": -0.132, "structure_is_from": "the Materials Project"}], "energy_above_that_mixture_meV_per_atom": 41}, "structure": {"cell": {"a": 5.379, "b": 10.796, "c": 3.838}, "sites": [["V", "2a", 0, 0, 0], ["Ni", "4h", 0.2408, 0.3756, 0.5], ["Pt", "2c", 0, 0.5, 0], ["Pt", "4g", 0.0197, 0.7599, 0], ["Pt", "4h", 0.2363, 0.1169, 0.5]], "relaxed_in": "r²SCAN", "before_relaxation": {"source": "a calculated one from the Alexandria database", "space_group": "Pbam", "cell": {"a": 5.45, "b": 10.922, "c": 3.831}, "sites": [["V", "2a", 0, 0, 0], ["Ni", "4h", 0.2457, 0.3768, 0.5], ["Pt", "2c", 0, 0.5, 0], ["Pt", "4g", 0.0141, 0.7591, 0], ["Pt", "4h", 0.2378, 0.1171, 0.5]]}}, "notes_on_the_results": {"notes": ["The magnetic order is undecided, since the lowest states are too close to rank with confidence."]}, "run_times": {"relaxation_and_ground_state": ["The learned potential PET-OMat, first guess at the structure, which DFT may not use (16 atoms): 7 s on 4 vCPUs (AMD EPYC).", "Our DFT code, r²SCAN single point, 2 runs (16 atoms): 14 s (216 k-points, light settings) and 17 s (48 k-points, spin-polarised) on 4 vCPUs (AMD EPYC).", "Our DFT code, r²SCAN single point, 27 runs (spin-polarised): from 20 s to 3.1 min (both of those: 16 atoms, 216 k-points, light settings) on 16 vCPUs (Intel Xeon), summing to 35 min.", "Our DFT code, r²SCAN relaxation, 4 runs (spin-polarised): from 48 s (16 atoms, 180 k-points, 5 steps) to 4.3 min (32 atoms, 90 k-points, 5 steps) on 16 vCPUs (Intel Xeon), summing to 7.5 min.", "Our DFT code, r²SCAN single point, 3 runs (32 atoms, spin-polarised, light settings): from 4.5 min (108 k-points) to 8.1 min (96 k-points) on 16 vCPUs (Intel Xeon), summing to 20 min.", "Our DFT code, r²SCAN single point with band energies (16 atoms, 420 k-points, bands at 193 k-points, spin-polarised): 97 s on 16 vCPUs (Intel Xeon).", "Our DFT code, r²SCAN single point with density of states (16 atoms, 108 k-points, 864-point k-mesh for the density of states, spin-polarised): 46 s on 16 vCPUs (Intel Xeon).", "Our DFT code, r²SCAN+SOC single point with density of states (16 atoms, 108 k-points, 864-point k-mesh for the density of states): 4.4 min on 16 vCPUs (Intel Xeon).", "Together these used 18 vCPU-hours."]}}